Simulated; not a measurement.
{"material": "amorphous Ho₀.₈Mg₀.₂O₁.₄ on InGaP₂", "family": "amorphous insulators on silicon, germanium and other cubic channels", "design": {"channel": "InGaP2", "host": "Ho", "guest": "Mg", "share": 0.2, "nitrogen": 0}, "what": "one periodic stack of amorphous Ho₀.₈Mg₀.₂O₁.₄ and InGaP₂(001), with two interfaces", "formula": "Ga24Ho44In24Mg11O89P40", "method": "A stack is periodic, with two abrupt interfaces on InGaP₂(001), and has no native oxide, interlayer, hydrogen or fixed charge. Both of the channel's faces end in Ga and In. The insulator has just enough extra anions to take the electrons of the faces' cut bonds. The channel is an unstrained, ordered cell of eight atoms, and not a random alloy. The insulator was melted and quenched between the faces by the learned potential PET-MAD, with every mass set to 25 u, under restraints that keep the channel whole, its back bonds free of anions, the anions apart and the film unpolarised. Then r²SCAN relaxed it for up to about eight steps at one k-point, with the channel's inner planes held, and lined up the two sides by the potentials at their atoms. The insulator's edges are medians over 6 cells of the glass alone, which PET-MAD quenched and r²SCAN relaxed. They are from PBE0 with 1/ε∞ of exact exchange, in one snapshot of PET-MAD's zero-point and 300 K vibrations. The channel's edges are HSE06's at r²SCAN's lattice, with the valence edge raised as spin–orbit coupling raises r²SCAN's. The code is our DFT code, but for the channel's lattice and spin–orbit shift and the glass's ε∞, which are VASP's.", "check_against_measurements": {"summary": "This method failed its check, against internal photoemission from one group on 12 channels and photoemission from seven groups on silicon. Between channels, a change in the insulator's conduction edge over the channel's valence edge was 0.68 eV off (root mean square), where 0.5 was allowed and predicting no change gives 0.70. A change of insulator was 0.69 eV off for electrons, against 0.64, and 0.87 for holes, against 0.92. Without silica, both were about twice as far off as predicting no change. Against internal photoemission, the conduction edges of insulators other than silica lay 0.5 eV too low on silicon, on average, and 0.5 eV too high on germanium. Barriers for holes were 0.7 eV too high on average, and Al₂O₃'s and HfO₂'s on silicon 0.9 to 2.3 eV too high. Nine of the alloy channels weren't compared, SiGe among them. The channel's gap, which the barrier for electrons subtracts, is unchecked, as are the density, the permittivity and the bonds.", "properties": {}}, "known_limit": "Where our DFT code holds a lanthanide's 4f shell in the core, it uses pslibrary's PAW files with an added f projector. That projector was set by agreement with VASP, so a repeat in VASP isn't wholly independent.", "caveats": ["The potential feels no long-range field, and it sets where the ions near the interface end up, and so the interface's dipole. Melting eight pairs again in r²SCAN moved their mean barriers by up to 0.7 eV, and the standard errors leave that out.", "A stack has a gap if r²SCAN gives it over 0.3 eV at its one k-point. The others are averaged in, and the mean is unsound if they are the majority.", "The learned potential treated Ho as Y. DFT has Ho with its 4f shell in the core, so the edges leave out any 4f levels.", "By our own rule, a cell is partly crystallised if its cations' strongest Bragg peak is over half a perfect crystal's. Glassy ones have 0.15 to 0.4 of it, and some lie between.", "The hybrid's gaps of these glasses can miss those of real films by about 2 eV either way. Silica's is 9.9 eV against a measured 8.9 (Afanas'ev and Stesmans, 2000)."], "this_stack": {"electron_barrier_ev": 1.731, "hole_barrier_ev": 2.066, "r2scan_gap_at_one_k_point_ev": 1.997}, "mean_of_all_stacks": {"electron_barrier_ev": 1.529, "hole_barrier_ev": 2.268, "percent_with_a_gap": 100.0}, "partly_crystallised": false, "strongest_bragg_peak_of_the_cations": 0.16, "mean_atom_of_the_channel_faces": {"bonds_to_insulator_anions": 2.062, "bonds_to_insulator_cations": 0.062, "bonds_along_the_face": 0.0, "share_with_under_four_bonds": 0.125}, "largest_force_left_ev_angstrom": 0.08, "quench_ps": 14.1, "structure_from_learned_potential": {"lattice_angstrom": [[11.355, 0.0, 0.0], [0.0, 11.355, 0.0], [0.0, 0.0, 32.362]], "sites_fractional": [["Ga", 0.0047, 0.9699, 0.4374], ["In", 0.2757, 0.285, 0.4385], ["Ga", 0.9938, 0.4884, 0.4353], ["In", 0.2777, 0.7734, 0.4491], ["Ga", 0.4894, 0.0037, 0.4396], ["In", 0.786, 0.2685, 0.4465], ["Ga", 0.5228, 0.4894, 0.4351], ["In", 0.7489, 0.7962, 0.4414], ["P", 0.1189, 0.3756, 0.3917], ["P", 0.3826, 0.1322, 0.3955], ["P", 0.1264, 0.8549, 0.3949], ["P", 0.3956, 0.6291, 0.3996], ["P", 0.6343, 0.3615, 0.3956], ["P", 0.8995, 0.1245, 0.3998], ["P", 0.6063, 0.8866, 0.3931], ["P", 0.8772, 0.6351, 0.4008], ["Ga", 0.004, 0.2484, 0.3509], ["In", 0.2488, 0.0002, 0.3518], ["Ga", 0.9989, 0.7442, 0.3515], ["In", 0.2563, 0.5089, 0.352], ["Ga", 0.5031, 0.2488, 0.351], ["In", 0.756, 0.0091, 0.3524], ["Ga", 0.5006, 0.7504, 0.3511], ["In", 0.754, 0.505, 0.3519], ["P", 0.1144, 0.125, 0.307], ["P", 0.3856, 0.375, 0.307], ["P", 0.1144, 0.625, 0.307], ["P", 0.3856, 0.875, 0.307], ["P", 0.6144, 0.125, 0.307], ["P", 0.8856, 0.375, 0.307], ["P", 0.6144, 0.625, 0.307], ["P", 0.8856, 0.875, 0.307], ["Ga", 0.0, 0.0, 0.2632], ["In", 0.25, 0.25, 0.2632], ["Ga", 0.0, 0.5, 0.2632], ["In", 0.25, 0.75, 0.2632], ["Ga", 0.5, 0.0, 0.2632], ["In", 0.75, 0.25, 0.2632], ["Ga", 0.5, 0.5, 0.2632], ["In", 0.75, 0.75, 0.2632], ["P", 0.1144, 0.375, 0.2193], ["P", 0.3856, 0.125, 0.2193], ["P", 0.1144, 0.875, 0.2193], ["P", 0.3856, 0.625, 0.2193], ["P", 0.6144, 0.375, 0.2193], ["P", 0.8856, 0.125, 0.2193], ["P", 0.6144, 0.875, 0.2193], ["P", 0.8856, 0.625, 0.2193], ["Ga", 0.0, 0.25, 0.1754], ["In", 0.25, 0.0, 0.1754], ["Ga", 0.0, 0.75, 0.1754], ["In", 0.25, 0.5, 0.1754], ["Ga", 0.5, 0.25, 0.1754], ["In", 0.75, 0.0, 0.1754], ["Ga", 0.5, 0.75, 0.1754], ["In", 0.75, 0.5, 0.1754], ["P", 0.1144, 0.125, 0.1316], ["P", 0.3856, 0.375, 0.1316], ["P", 0.1144, 0.625, 0.1316], ["P", 0.3856, 0.875, 0.1316], ["P", 0.6144, 0.125, 0.1316], ["P", 0.8856, 0.375, 0.1316], ["P", 0.6144, 0.625, 0.1316], ["P", 0.8856, 0.875, 0.1316], ["Ga", 0.9973, 0.9974, 0.0865], ["In", 0.2487, 0.2527, 0.0885], ["Ga", 0.9921, 0.5116, 0.0883], ["In", 0.2452, 0.7525, 0.0862], ["Ga", 0.5053, 0.0001, 0.0871], ["In", 0.7495, 0.251, 0.0858], ["Ga", 0.4996, 0.4984, 0.0885], ["In", 0.7413, 0.7598, 0.085], ["P", 0.1107, 0.3872, 0.0462], ["P", 0.3982, 0.1381, 0.0462], ["P", 0.1012, 0.8692, 0.0409], ["P", 0.3923, 0.6265, 0.0437], ["P", 0.6099, 0.3803, 0.0423], ["P", 0.8897, 0.1262, 0.042], ["P", 0.6169, 0.8899, 0.0366], ["P", 0.8789, 0.6372, 0.0399], ["Ga", 0.9859, 0.2796, 0.0036], ["In", 0.2628, 0.9985, 0.015], ["Ga", 0.9585, 0.7675, 0.9868], ["In", 0.2532, 0.5011, 0.0046], ["Ga", 0.5186, 0.2417, 0.9963], ["In", 0.7525, 0.0304, 0.9875], ["Ga", 0.4801, 0.7725, 0.9978], ["In", 0.7536, 0.4987, 0.9993], ["O", 0.8096, 0.2911, 0.7543], ["Ho", 0.6065, 0.2639, 0.6388], ["Ho", 0.2485, 0.6093, 0.665], ["Ho", 0.9056, 0.4318, 0.7228], ["O", 0.6179, 0.1837, 0.573], ["O", 0.4188, 0.2375, 0.6265], ["O", 0.5717, 0.6548, 0.7504], ["O", 0.1498, 0.7563, 0.6322], ["Ho", 0.0846, 0.6722, 0.7823], ["Ho", 0.2476, 0.0391, 0.5179], ["O", 0.9134, 0.382, 0.4702], ["O", 0.6758, 0.9164, 0.7428], ["O", 0.732, 0.2514, 0.5072], ["O", 0.409, 0.892, 0.7413], ["Mg", 0.3047, 0.7585, 0.8342], ["Ho", 0.1823, 0.9517, 0.6318], ["O", 0.367, 0.2656, 0.8695], ["O", 0.9118, 0.0386, 0.6402], ["O", 0.5221, 0.7031, 0.9485], ["Mg", 0.2579, 0.1883, 0.824], ["O", 0.9857, 0.4889, 0.5614], ["O", 0.9353, 0.4416, 0.8986], ["O", 0.3528, 0.9119, 0.5629], ["O", 0.6975, 0.7187, 0.8673], ["Mg", 0.9891, 0.0994, 0.5897], ["O", 0.5688, 0.0918, 0.4774], ["Ho", 0.99, 0.4173, 0.8352], ["O", 0.3541, 0.5068, 0.7172], ["O", 0.345, 0.854, 0.9856], ["Ho", 0.6957, 0.3217, 0.8113], ["O", 0.2923, 0.1841, 0.7185], ["O", 0.7492, 0.5506, 0.5858], ["Ho", 0.8141, 0.3142, 0.921], ["O", 0.5759, 0.4699, 0.6489], ["Ho", 0.5529, 0.4675, 0.72], ["O", 0.9443, 0.512, 0.6544], ["Ho", 0.3785, 0.6947, 0.7456], ["O", 0.3703, 0.0778, 0.7961], ["O", 0.6078, 0.9403, 0.5693], ["O", 0.4514, 0.3129, 0.9507], ["O", 0.9207, 0.7676, 0.747], ["Mg", 0.0329, 0.7902, 0.6941], ["O", 0.2801, 0.6167, 0.8007], ["O", 0.8643, 0.0151, 0.5585], ["O", 0.4149, 0.39, 0.4665], ["O", 0.7466, 0.5362, 0.705], ["Ho", 0.5287, 0.9631, 0.795], ["Ho", 0.7082, 0.0393, 0.5233], ["O", 0.4904, 0.4151, 0.5563], ["O", 0.8473, 0.347, 0.987], ["O", 0.0745, 0.7247, 0.5528], ["Ho", 0.3531, 0.4452, 0.8307], ["O", 0.1869, 0.208, 0.4872], ["O", 0.488, 0.5413, 0.8682], ["O", 0.2101, 0.0645, 0.9585], ["O", 0.6205, 0.9852, 0.8583], ["Ho", 0.61, 0.6093, 0.8183], ["Mg", 0.4377, 0.2162, 0.7595], ["Ho", 0.9784, 0.8819, 0.5304], ["O", 0.7951, 0.3266, 0.6269], ["O", 0.8785, 0.0653, 0.7373], ["O", 0.8897, 0.9067, 0.9709], ["O", 0.9854, 0.2593, 0.5681], ["Ho", 0.2115, 0.3644, 0.7284], ["Ho", 0.2433, 0.0023, 0.7506], ["O", 0.4123, 0.7211, 0.6734], ["Ho", 0.5253, 0.26, 0.5171], ["Ho", 0.5038, 0.1576, 0.9006], ["Ho", 0.775, 0.9147, 0.6176], ["Ho", 0.3366, 0.3889, 0.5958], ["Ho", 0.7809, 0.0802, 0.8629], ["O", 0.1054, 0.9553, 0.4819], ["O", 0.6228, 0.0609, 0.6608], ["O", 0.657, 0.8295, 0.4966], ["Ho", 0.2611, 0.7473, 0.5717], ["O", 0.0306, 0.3023, 0.6979], ["O", 0.1728, 0.4264, 0.8648], ["O", 0.0484, 0.2472, 0.9527], ["O", 0.2605, 0.4882, 0.9428], ["O", 0.1058, 0.5133, 0.4735], ["O", 0.8331, 0.7761, 0.5662], ["Ho", 0.0203, 0.0491, 0.9429], ["O", 0.3032, 0.3186, 0.7849], ["O", 0.5884, 0.5607, 0.4817], ["O", 0.3869, 0.9129, 0.474], ["O", 0.1369, 0.1491, 0.6361], ["O", 0.4261, 0.9775, 0.9032], ["O", 0.2089, 0.4169, 0.65], ["Ho", 0.0335, 0.3567, 0.63], ["Ho", 0.0816, 0.9853, 0.8385], ["Ho", 0.5476, 0.8232, 0.8881], ["O", 0.8803, 0.2454, 0.8355], ["O", 0.6129, 0.1388, 0.9657], ["O", 0.5122, 0.6932, 0.5544], ["Ho", 0.527, 0.6409, 0.6229], ["O", 0.5427, 0.4306, 0.7908], ["O", 0.1839, 0.8537, 0.8019], ["Ho", 0.5066, 0.9042, 0.6829], ["O", 0.1455, 0.1486, 0.8708], ["Mg", 0.3007, 0.1681, 0.6603], ["O", 0.5642, 0.2736, 0.7096], ["O", 0.6661, 0.2432, 0.8761], ["Ho", 0.8164, 0.3623, 0.5609], ["O", 0.6037, 0.1478, 0.783], ["O", 0.2765, 0.6857, 0.5066], ["O", 0.1091, 0.1148, 0.7841], ["O", 0.885, 0.7752, 0.6577], ["O", 0.0091, 0.6214, 0.8466], ["O", 0.0841, 0.9204, 0.9011], ["O", 0.1133, 0.9864, 0.5679], ["O", 0.8765, 0.908, 0.4675], ["O", 0.7014, 0.4922, 0.9363], ["Ho", 0.9447, 0.6527, 0.602], ["Mg", 0.848, 0.9181, 0.7665], ["Ho", 0.75, 0.73, 0.7088], ["O", 0.3423, 0.5917, 0.6029], ["Ho", 0.469, 0.0608, 0.5926], ["O", 0.046, 0.4737, 0.7677], ["Ho", 0.2691, 0.9004, 0.9247], ["O", 0.7754, 0.4969, 0.8308], ["O", 0.4745, 0.788, 0.8261], ["O", 0.8395, 0.111, 0.9259], ["Ho", 0.6981, 0.1288, 0.7251], ["Ho", 0.008, 0.1068, 0.6906], ["O", 0.2669, 0.7308, 0.8911], ["O", 0.9873, 0.6727, 0.942], ["Mg", 0.76, 0.49, 0.6444], ["O", 0.3809, 0.1597, 0.5431], ["Ho", 0.6909, 0.6673, 0.5335], ["Ho", 0.0791, 0.3445, 0.5145], ["Mg", 0.1183, 0.5819, 0.5257], ["Ho", 0.5017, 0.5114, 0.9311], ["Mg", 0.4976, 0.8551, 0.5275], ["Ho", 0.8405, 0.61, 0.8887], ["O", 0.2311, 0.4446, 0.5423], ["O", 0.1182, 0.9488, 0.6971], ["O", 0.6404, 0.7865, 0.6531], ["O", 0.1665, 0.6919, 0.7205], ["Ho", 0.1335, 0.599, 0.9018], ["O", 0.8977, 0.9931, 0.8186], ["Mg", 0.9349, 0.159, 0.7849], ["Ho", 0.2118, 0.2846, 0.913], ["Ho", 0.4109, 0.5414, 0.5163], ["O", 0.3606, 0.0004, 0.6493]]}, "structure_after_r2scan": {"lattice_angstrom": [[11.355, 0.0, 0.0], [0.0, 11.355, 0.0], [0.0, 0.0, 32.362]], "sites_fractional": [["Ga", 0.0135, 0.9569, 0.4374], ["In", 0.2708, 0.2827, 0.4416], ["Ga", 0.9938, 0.4812, 0.4362], ["In", 0.2662, 0.7824, 0.4534], ["Ga", 0.4922, 0.0037, 0.4416], ["In", 0.7823, 0.2634, 0.4483], ["Ga", 0.518, 0.4876, 0.436], ["In", 0.7492, 0.7963, 0.4427], ["P", 0.1195, 0.3726, 0.3919], ["P", 0.3825, 0.1329, 0.3973], ["P", 0.1302, 0.8504, 0.3921], ["P", 0.3919, 0.6318, 0.4019], ["P", 0.6325, 0.3597, 0.3966], ["P", 0.9017, 0.1199, 0.4017], ["P", 0.6064, 0.8852, 0.3938], ["P", 0.8779, 0.633, 0.4021], ["Ga", 0.0024, 0.246, 0.3517], ["In", 0.2511, 0.002, 0.3521], ["Ga", 0.9965, 0.7418, 0.3514], ["In", 0.2569, 0.5096, 0.3533], ["Ga", 0.5023, 0.2483, 0.3518], ["In", 0.756, 0.0079, 0.3535], ["Ga", 0.499, 0.7483, 0.3523], ["In", 0.7531, 0.5037, 0.3531], ["P", 0.1144, 0.125, 0.307], ["P", 0.3856, 0.375, 0.307], ["P", 0.1144, 0.625, 0.307], ["P", 0.3856, 0.875, 0.307], ["P", 0.6144, 0.125, 0.307], ["P", 0.8856, 0.375, 0.307], ["P", 0.6144, 0.625, 0.307], ["P", 0.8856, 0.875, 0.307], ["Ga", 0.0, 0.0, 0.2632], ["In", 0.25, 0.25, 0.2632], ["Ga", 0.0, 0.5, 0.2632], ["In", 0.25, 0.75, 0.2632], ["Ga", 0.5, 0.0, 0.2632], ["In", 0.75, 0.25, 0.2632], ["Ga", 0.5, 0.5, 0.2632], ["In", 0.75, 0.75, 0.2632], ["P", 0.1144, 0.375, 0.2193], ["P", 0.3856, 0.125, 0.2193], ["P", 0.1144, 0.875, 0.2193], ["P", 0.3856, 0.625, 0.2193], ["P", 0.6144, 0.375, 0.2193], ["P", 0.8856, 0.125, 0.2193], ["P", 0.6144, 0.875, 0.2193], ["P", 0.8856, 0.625, 0.2193], ["Ga", 0.0, 0.25, 0.1754], ["In", 0.25, 0.0, 0.1754], ["Ga", 0.0, 0.75, 0.1754], ["In", 0.25, 0.5, 0.1754], ["Ga", 0.5, 0.25, 0.1754], ["In", 0.75, 0.0, 0.1754], ["Ga", 0.5, 0.75, 0.1754], ["In", 0.75, 0.5, 0.1754], ["P", 0.1144, 0.125, 0.1316], ["P", 0.3856, 0.375, 0.1316], ["P", 0.1144, 0.625, 0.1316], ["P", 0.3856, 0.875, 0.1316], ["P", 0.6144, 0.125, 0.1316], ["P", 0.8856, 0.375, 0.1316], ["P", 0.6144, 0.625, 0.1316], ["P", 0.8856, 0.875, 0.1316], ["Ga", 0.9973, 0.9962, 0.0859], ["In", 0.248, 0.2522, 0.088], ["Ga", 0.9953, 0.5074, 0.0872], ["In", 0.2456, 0.7505, 0.0858], ["Ga", 0.5034, 0.0012, 0.0861], ["In", 0.7516, 0.2499, 0.086], ["Ga", 0.4983, 0.5003, 0.0881], ["In", 0.7411, 0.7595, 0.084], ["P", 0.1089, 0.3798, 0.0433], ["P", 0.3945, 0.1377, 0.0447], ["P", 0.0995, 0.8642, 0.041], ["P", 0.3874, 0.6229, 0.0413], ["P", 0.6137, 0.3824, 0.0435], ["P", 0.885, 0.1218, 0.0408], ["P", 0.6116, 0.8871, 0.0354], ["P", 0.88, 0.6335, 0.0394], ["Ga", 0.9798, 0.2721, 0.0004], ["In", 0.2596, 0.9937, 0.0136], ["Ga", 0.9539, 0.7634, 0.9862], ["In", 0.2495, 0.4963, 0.0003], ["Ga", 0.5197, 0.25, 0.9976], ["In", 0.7426, 0.0301, 0.986], ["Ga", 0.4726, 0.77, 0.9954], ["In", 0.7573, 0.494, 0.9976], ["O", 0.8067, 0.2956, 0.7558], ["Ho", 0.5944, 0.2659, 0.6398], ["Ho", 0.2446, 0.6122, 0.6655], ["Ho", 0.9018, 0.4308, 0.7206], ["O", 0.614, 0.1821, 0.5738], ["O", 0.41, 0.2379, 0.6244], ["O", 0.5656, 0.6579, 0.7501], ["O", 0.1446, 0.7574, 0.6329], ["Ho", 0.0771, 0.6779, 0.7803], ["Ho", 0.2496, 0.0314, 0.5183], ["O", 0.9143, 0.3735, 0.4704], ["O", 0.6637, 0.9218, 0.7408], ["O", 0.7283, 0.2553, 0.5098], ["O", 0.4029, 0.8932, 0.7405], ["Mg", 0.2938, 0.7652, 0.8329], ["Ho", 0.1757, 0.9524, 0.633], ["O", 0.3552, 0.2791, 0.8724], ["O", 0.9227, 0.0169, 0.6405], ["O", 0.5218, 0.7021, 0.9467], ["Mg", 0.2707, 0.1944, 0.8247], ["O", 0.9871, 0.4775, 0.564], ["O", 0.942, 0.4437, 0.8966], ["O", 0.3541, 0.9082, 0.5636], ["O", 0.6845, 0.7115, 0.8685], ["Mg", 0.9885, 0.0916, 0.5899], ["O", 0.5779, 0.0916, 0.4777], ["Ho", 0.9737, 0.4277, 0.8306], ["O", 0.3494, 0.5105, 0.717], ["O", 0.3423, 0.8558, 0.9804], ["Ho", 0.6879, 0.3221, 0.8111], ["O", 0.2865, 0.189, 0.7174], ["O", 0.7541, 0.545, 0.5852], ["Ho", 0.8258, 0.3088, 0.9172], ["O", 0.5661, 0.4748, 0.6486], ["Ho", 0.5474, 0.4736, 0.72], ["O", 0.9384, 0.5036, 0.6541], ["Ho", 0.3737, 0.6982, 0.7452], ["O", 0.3677, 0.0822, 0.794], ["O", 0.6072, 0.9399, 0.5715], ["O", 0.4628, 0.3344, 0.9527], ["O", 0.9127, 0.7732, 0.7453], ["Mg", 0.0272, 0.7903, 0.6919], ["O", 0.2706, 0.6234, 0.7993], ["O", 0.8642, 0.0068, 0.5585], ["O", 0.4126, 0.3876, 0.4686], ["O", 0.7407, 0.537, 0.7047], ["Ho", 0.5232, 0.9636, 0.7934], ["Ho", 0.7037, 0.0516, 0.5292], ["O", 0.487, 0.4136, 0.5575], ["O", 0.8413, 0.3397, 0.9837], ["O", 0.0682, 0.7156, 0.5534], ["Ho", 0.3413, 0.455, 0.8296], ["O", 0.1799, 0.199, 0.489], ["O", 0.483, 0.541, 0.8658], ["O", 0.1916, 0.057, 0.9592], ["O", 0.621, 0.9699, 0.8536], ["Ho", 0.6042, 0.608, 0.8177], ["Mg", 0.4343, 0.2225, 0.7576], ["Ho", 0.9759, 0.8728, 0.5304], ["O", 0.7815, 0.3226, 0.6286], ["O", 0.865, 0.0696, 0.734], ["O", 0.8852, 0.9035, 0.9724], ["O", 0.9784, 0.2522, 0.5694], ["Ho", 0.2072, 0.3652, 0.7275], ["Ho", 0.2384, 0.0053, 0.7496], ["O", 0.4066, 0.7229, 0.6736], ["Ho", 0.5225, 0.2611, 0.5178], ["Ho", 0.493, 0.175, 0.9044], ["Ho", 0.7805, 0.8989, 0.6162], ["Ho", 0.3343, 0.3966, 0.5974], ["Ho", 0.7664, 0.0809, 0.8611], ["O", 0.121, 0.9247, 0.4812], ["O", 0.6049, 0.0708, 0.6626], ["O", 0.6597, 0.8219, 0.498], ["Ho", 0.251, 0.7515, 0.5726], ["O", 0.0264, 0.3005, 0.6974], ["O", 0.1605, 0.4371, 0.8582], ["O", 0.0238, 0.2382, 0.9464], ["O", 0.2201, 0.4796, 0.9399], ["O", 0.1029, 0.5047, 0.4756], ["O", 0.832, 0.7694, 0.5663], ["Ho", 0.0056, 0.0378, 0.9424], ["O", 0.3027, 0.3241, 0.7842], ["O", 0.5848, 0.5555, 0.4831], ["O", 0.3887, 0.9144, 0.476], ["O", 0.1311, 0.1486, 0.6359], ["O", 0.4211, 0.9905, 0.9003], ["O", 0.2052, 0.4198, 0.6508], ["Ho", 0.0346, 0.3524, 0.6301], ["Ho", 0.0708, 0.997, 0.8338], ["Ho", 0.5384, 0.8251, 0.8855], ["O", 0.871, 0.2504, 0.8374], ["O", 0.6003, 0.1398, 0.966], ["O", 0.5166, 0.6882, 0.5552], ["Ho", 0.5201, 0.6463, 0.6237], ["O", 0.5407, 0.4335, 0.7897], ["O", 0.1758, 0.8623, 0.8], ["Ho", 0.5029, 0.9061, 0.6834], ["O", 0.1408, 0.1572, 0.8629], ["Mg", 0.2957, 0.1678, 0.6596], ["O", 0.5574, 0.2805, 0.7101], ["O", 0.6553, 0.2427, 0.8757], ["Ho", 0.8135, 0.3575, 0.5639], ["O", 0.6018, 0.1497, 0.7833], ["O", 0.2742, 0.6825, 0.5091], ["O", 0.0908, 0.1116, 0.7753], ["O", 0.8776, 0.7621, 0.6566], ["O", 0.9961, 0.6267, 0.8438], ["O", 0.0767, 0.9308, 0.8963], ["O", 0.1138, 0.9763, 0.5669], ["O", 0.8883, 0.8951, 0.4674], ["O", 0.7125, 0.4938, 0.9333], ["Ho", 0.9391, 0.6408, 0.6012], ["Mg", 0.8381, 0.9238, 0.7645], ["Ho", 0.7448, 0.7289, 0.7084], ["O", 0.3368, 0.5971, 0.6024], ["Ho", 0.4657, 0.0589, 0.5933], ["O", 0.0366, 0.4811, 0.7652], ["Ho", 0.2628, 0.9113, 0.9209], ["O", 0.7703, 0.4969, 0.8309], ["O", 0.4648, 0.7894, 0.8247], ["O", 0.8245, 0.1003, 0.9242], ["Ho", 0.6875, 0.1314, 0.7242], ["Ho", 0.006, 0.1036, 0.6922], ["O", 0.2553, 0.7376, 0.8899], ["O", 0.9749, 0.6755, 0.939], ["Mg", 0.7526, 0.4883, 0.6445], ["O", 0.3869, 0.1483, 0.5404], ["Ho", 0.6894, 0.6585, 0.5327], ["Ho", 0.0734, 0.3386, 0.5164], ["Mg", 0.1231, 0.5746, 0.5271], ["Ho", 0.5214, 0.5153, 0.9277], ["Mg", 0.5013, 0.8523, 0.5295], ["Ho", 0.8338, 0.6099, 0.8882], ["O", 0.2298, 0.4351, 0.5434], ["O", 0.1167, 0.9482, 0.6972], ["O", 0.636, 0.7874, 0.6535], ["O", 0.1606, 0.6937, 0.7195], ["Ho", 0.1196, 0.604, 0.8985], ["O", 0.8862, 0.0028, 0.8162], ["Mg", 0.9204, 0.1655, 0.7828], ["Ho", 0.1787, 0.2994, 0.9056], ["Ho", 0.4109, 0.5411, 0.5178], ["O", 0.3548, 0.9997, 0.6492]]}, "definitions": "The barrier for holes is the channel's valence edge less the insulator's, and that for electrons is the insulator's conduction edge less the channel's. By our own rule, the glass's valence edge passes over one filled level for every 20 anions, which in oxides usually puts it 0.2 to 0.7 eV under the highest, and with nitrogen can put it further. Its conduction edge passes over up to as many empty levels that are spread over fewer than ten atoms.", "run_times": ["r²SCAN and HSE06 on the channel's crystal in our DFT code (8 atoms): 85 s on 16 vCPUs (Intel Xeon).", "melt, quench and vibrations of the glass with PET-MAD, 6 runs (96 atoms): 2,097 to 2,269 s each on 4 vCPUs (AMD EPYC).", "r²SCAN relaxation of the glass in our DFT code, 6 runs (96 atoms): 159 to 486 s each on 16 vCPUs (AMD EPYC, Intel Xeon).", "levels of the glass in our DFT code, once with HSE06 and twice with dielectric-dependent PBE0, 6 runs (96 atoms): 196 to 434 s each on 16 vCPUs (AMD EPYC, Intel Xeon).", "melt and quench of the insulator on the channel with PET-MAD, 10 runs (232 atoms): 921 to 1,256 s each on 16 vCPUs (AMD EPYC).", "r²SCAN relaxation of the stack in our DFT code, 10 runs (232 atoms): 219 to 548 s each on 16 vCPUs (AMD EPYC, Intel Xeon)."]}